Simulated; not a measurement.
{"formula": "BaTiTe3", "space_group": "P6_3/mmc", "property": "relaxed structure and formation energy", "method": {"name": "r²SCAN+rVV10", "program": "dft"}, "notes": ["A learned potential took the relaxation's first steps, and DFT finished it. No distortion of lower symmetry was looked for, except any that an order of spins or orbitals brings, so the crystal may be unstable against one.", "The values with spin–orbit coupling rest on a further run, with no atom moved. All the others leave it out.", "The hull is built from a list of measured and predicted phases of these elements, in the same method. Most of those were relaxed by a learned potential and then loosely by DFT, which in a few left the potential's cell as it was.", "In our tests the cohesive energies of 22 transition metals missed by 0.4 eV per atom on average, and a compound carries its elements' errors in proportion.", "The states at the Fermi level are averaged over about 0.1 eV.", "The formation energy is relative to bcc Ba, ω-Ti (lower in r²SCAN+rVV10 than its usual form) and trigonal Te.", "Our list of phases has no other structure of this formula, so none was compared."], "caution": "Some of these results are doubtful; see the notes after them.", "structure": {"cell": {"a": 7.621, "c": 6.327}, "sites": [["Ba", "2c", "1/3", "2/3", 0.25], ["Ti", "2a", 0, 0, 0], ["Te", "6h", 0.828, 0.656, 0.25]], "relaxed_in": "r²SCAN+rVV10", "before_relaxation": {"source": "a guess, made by putting other elements into another crystal's structure, and relaxing or resizing it with learned potentials", "space_group": "P6_3/mmc", "cell": {"a": 7.679, "c": 6.251}, "sites": [["Ba", "2c", "1/3", "2/3", 0.25], ["Ti", "2a", 0, 0, 0], ["Te", "6h", 0.8279, 0.6558, 0.25]]}}, "values": {"formation_energy_eV_per_atom": -1.277, "energy_above_hull_meV_per_atom": 66, "cohesive_energy_eV_per_atom": 4.21, "band_gap_eV": 0.0, "states_at_fermi_level_per_eV_per_atom": 0.4, "unenhanced_sommerfeld_coefficient_mJ_per_K2_per_mol_of_atoms": 0.95, "density_g_per_cm3": 5.93, "volume_Å3_per_atom": 31.82, "magnetic_order": "none", "formation_energy_with_spin_orbit_eV_per_atom": -1.278, "band_gap_with_spin_orbit_eV": 0.0, "states_at_fermi_level_with_spin_orbit_per_eV_per_atom": 0.34, "dimensions_of_bonding": 3, "is_polar": false, "nearest_neighbours_Å": {"Ti–Te": 2.77, "Ba–Te": 3.81}, "neighbours": {"Ba": "12 Te at 3.81 Å [BaTe₁₂ anticuboctahedron]", "Ti": "6 Te at 2.77 Å and 2 Ti at 3.16 Å [TiTe₆ octahedron]", "Te": "2 Ti at 2.77 Å (70° apart) and 4 Ba at 3.81 Å"}, "lowest_mixture_of_other_formulas": [{"formula": "TiTe2", "space_group": "P-3m1", "share_of_atoms": 0.6, "formation_energy_eV_per_atom": -0.83, "structure_is_from": "the Materials Project"}, {"formula": "BaTe", "space_group": "Fm-3m", "share_of_atoms": 0.4, "formation_energy_eV_per_atom": -2.114, "structure_is_from": "the Materials Project"}], "energy_above_that_mixture_meV_per_atom": 66}, "notes_on_the_results": {"notes": ["In a separate calculation of its elastic constants at 0 K, a strain lowered the structure's energy, so it came out mechanically unstable. These values are for it undistorted.", "Through its 12 Te, Ba shares faces with 8 Ba and 6 Ti, and corners with 6 Ba and 6 Ti. Through its 6 Te, Ti shares faces with 6 Ba and 2 Ti, and corners with 6 Ba.", "The relaxed crystal is itself among the listed phases, one built by analogy with a form of BaTiSe₃.", "No lower state came from starting with parallel or opposed spins."], "on_the_method": {"known_error": "On compounds with a large volume per atom in our tests, it missed measured formation enthalpies by 0.06 eV per atom and volumes by 1.7% on average. Its competing phases and elements may have used any of our builds. Put on one zero, their energies agreed within 0.13 meV per atom in nine of ten, but about one magnetic run in fifty ended in another state."}}, "run_times": {"relaxation_and_ground_state": ["The learned potential PET-MAD, first guess at the structure, which DFT may not use (10 atoms): 12 s on 4 vCPUs (AMD EPYC).", "r²SCAN+rVV10 single point, 7 runs (10 atoms): from 10 s (150 k-points, light settings) to 17 s (392 k-points) on 4 vCPUs (AMD EPYC), summing to 98 s.", "r²SCAN+rVV10 single point, 5 runs (spin-polarised, light settings): from 7 s (10 atoms, 150 k-points) to 24 s (20 atoms, 108 k-points) on 16 vCPUs (AMD EPYC), summing to 78 s.", "r²SCAN+rVV10 relaxation (10 atoms, 150 k-points, 4 steps): 9 s on 16 vCPUs (AMD EPYC).", "r²SCAN+rVV10 single point with band energies (10 atoms, 175 k-points, bands at 92 k-points): 13 s on 16 vCPUs (AMD EPYC).", "r²SCAN+rVV10 single point with density of states (10 atoms, 80 k-points, 640-point k-mesh for the density of states): 9 s on 16 vCPUs (AMD EPYC).", "r²SCAN+rVV10+SOC single point with density of states (10 atoms, 80 k-points, 640-point k-mesh for the density of states): 25 s on 16 vCPUs (AMD EPYC).", "Together these used 43 vCPU-minutes."]}}